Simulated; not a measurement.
{"formula": "Mg2WRh5B2", "space_group": "P4/mbm", "property": "electric field gradients and quadrupole couplings", "method": {"name": "r²SCAN", "program": "dft", "known_error": "In our tests on 74 crystals, 83 quadrupole couplings of various elements lay typically 10% from the measured ones, and within 25% four times in five, though small ones can be far off."}, "notes": ["The gradients are for atoms at rest. Vzz is the tensor's principal value of largest size. A coupling is the size of eQVzz/h, for the isotope's tabulated quadrupole moment Q (Stone, IAEA, INDC(NDS)-0833, 2021). A site's number counts its element's sites in the structure's order.", "Spin–orbit coupling is left out, which can move the gradients at and beside W. In our tests it moved some heavy elements' by next to nothing, and Bi's in Bi₂Se₃ by over half.", "We haven't compared a gradient at W with measurement, so the known error doesn't cover it."], "caution": "Some of these results are doubtful; see the notes after them.", "values": {"sites": {"Mg": {"Vzz_1e21_V_per_m2": -0.23, "asymmetry": 0.67, "isotope": "25Mg", "quadrupole_coupling_size_MHz": 1.13, "highest_NQR_line_MHz": 0.315}, "W": {"Vzz_1e21_V_per_m2": -22.5, "asymmetry": 0.0}, "Rh1": {"Vzz_1e21_V_per_m2": -3.9, "asymmetry": 0.62}, "Rh2": {"Vzz_1e21_V_per_m2": 1.39, "asymmetry": 0.76}, "B": {"Vzz_1e21_V_per_m2": 0.15, "asymmetry": 0.52, "Vzz_axis": "at right angles to c", "isotope": "11B", "quadrupole_coupling_size_MHz": 0.145, "highest_NQR_line_MHz": 0.076}}}, "structure": {"cell": {"a": 9.55, "c": 2.882}, "sites": [["Mg", "4g", 0.1775, 0.6775, 0], ["W", "2a", 0, 0, 0], ["Rh", "2c", 0, 0.5, 0.5], ["Rh", "8j", 0.0715, 0.2208, 0.5], ["B", "4g", 0.3793, 0.8793, 0]], "relaxed_in": "r²SCAN", "starting_structure": "a calculated one from the Alexandria database"}, "ground_state": {"method": "r²SCAN", "program": "dft", "energy_above_hull_meV_per_atom": 34, "magnetic_order": "none"}, "notes_on_the_results": {"notes": ["By Löwdin's projections, B's p orbital along the axis of Vzz holds 0.90 electrons, and the two across it 0.87 each on average. These counts move charge from anions to cations, so they compare only between sites with like neighbours, and to about 0.03 electron. In our tests an imbalance of under 0.2 electron followed the gradient poorly.", "At Mg, W, Rh1 and Rh2, a coarser mesh of k-points may change the gradient by up to a quarter, or by 0.04 × 10²¹ V/m² where it is small."]}, "run_times": {"this_property": ["r²SCAN single point with electric field gradients, 2 runs (20 atoms): 16 s (700 k-points) and 18 s (324 k-points) on 16 vCPUs (Intel Xeon).", "r²SCAN single point (20 atoms, 324 k-points): 15 s on 16 vCPUs (Intel Xeon).", "Together these used 13 vCPU-minutes."]}}